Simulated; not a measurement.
{"formula": "Mg2VO3", "space_group": "P-3m1", "property": "core-level shift in X-ray photoemission", "of": {"line": "O 1s", "reference": "IrO₂, in space group 136"}, "method": {"name": "r²SCAN without a U or spin–orbit coupling, with a core electron taken out of one atom in a supercell of 144 atoms, and the valence electrons relaxed (ΔSCF). Our own script subtracts the reference crystal's result", "program": "VASP 6.6.1, with our DFT code and pydefect 0.10.1 for a charged supercell's images", "known_error": "Our only tests on magnets were ten lines of Fe, Co, Ni, NiO, Co₃Sn₂S₂, CuBi₂O₄ and VN (to which r²SCAN gives moments), of which divalent Cu's lay 1.5 eV below the measured one, and the others from 0.7 below to 0.4 above, while in ionic oxides without moments most lines were about 1 eV too high."}, "notes": ["The spins were started in the crystal's antiferromagnetic order, but without its U. The reference, IrO₂, is calculated with no moments allowed, so any shift includes what the moments themselves do.", "The hole leaves the supercell charged. The screening part includes a correction of +0.44 eV for its periodic images, with the electrons' permittivity of 3.8 to 4.4 that our DFT code gives in PBEsol+U.", "Counted from the valence band's top, as the known error's measurements of such crystals are too, a shift tells as much of that top as of the atom's charge. Counted from the Fermi level, as most spectra are, the line would lie higher by up to that top's real distance from the conduction band. The top is r²SCAN's, whose error differs between kinds of state, so a small shift between two crystals with unlike tops may be the functional's.", "The sites of O are numbered as the structure lists them, and a value without a site is the mean over its atoms.", "A positive shift is a higher binding energy than the reference's. The initial-state part is from the level's depth in the ground state, and the screening part is positive where the hole is screened less well than in the reference. Satellites, vibrations and surfaces are left out.", "The level's depth is from the crystal's own cell, and the screening part from two runs of the supercell with the same settings, with the hole and without. There the hole's atom is a species of its own, and the others may have softer PAW files.", "The reference was calculated at its measured structure.", "The remaining notes are on the crystal's structure and ground state.", "In our tests on oxides, the gap in r²SCAN with a U missed measured ones by 0.5 eV on average, and was about as often too wide as too narrow.", "r²SCAN+U can choose the wrong magnetic order, or give one to a crystal that really has none."], "caution": "The crystal's structure or ground state is in some doubt; see the notes after the results.", "values": {"binding_energy_from_the_valence_band_top_eV": 531.75, "binding_energy_shift_eV": 1.75, "initial_state_part_eV": -0.22, "screening_part_eV": 1.97, "binding_energy_from_the_valence_band_top_by_site_eV": {"O1": 531.78, "O2": 531.74}, "binding_energy_shift_by_site_eV": {"O1": 1.78, "O2": 1.74}, "initial_state_part_by_site_eV": {"O1": -0.5, "O2": -0.08}, "screening_part_by_site_eV": {"O1": 2.29, "O2": 1.82}, "counted_from": "the valence band's top", "reference_counted_from": "the Fermi level"}, "structure": {"cell": {"a": 2.983, "c": 7.427}, "sites": [["Mg", "2d", "1/3", "2/3", 0.3367], ["V", "1a", 0, 0, 0], ["O", "1b", 0, 0, 0.5], ["O", "2d", "1/3", "2/3", 0.8229]], "relaxed_in": "r²SCAN+U (U = 1 eV on V)", "starting_structure": "a calculated one from the Open Quantum Materials Database"}, "ground_state": {"method": "r²SCAN+U", "program": "our DFT code", "energy_above_hull_meV_per_atom": 0, "magnetic_order": "antiferromagnetic"}, "notes_on_the_results": {"notes": ["The remaining notes are on the crystal's structure and ground state.", "The lowest calculated mixture of competing phases rests on the fitted energy of V, with which that metal's compounds are usually off by 0.1 eV for each of its atoms, and seldom by over 0.3. Alloys and other metal-rich compounds of V are left out in r²SCAN+U, and one of them might lower the mixture.", "A non-collinear magnetic order, of which none was calculated, is likely to be lower.", "In its magnetic order, a distortion strains the crystal by up to 0.3% and shifts atoms by up to 0.05 Å, which is averaged out in the structure that is given."]}, "run_times": {"this_property": ["Our DFT code, PBEsol+U DFPT permittivity and Born charges with their ground state (24 atoms, 80 k-points, further k-points of its own for the field's response, spin-polarised): 57 s on 16 vCPUs (AMD EPYC).", "pydefect, image-charge correction: 2 s on 4 vCPUs (AMD EPYC).", "Its runs, timed or not, include those on its reference."]}}